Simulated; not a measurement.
{"formula": "Mn2ZrSnO6", "space_group": "R3", "property": "refractive index and optical absorption", "method": {"name": "r²SCAN+U by independent particles, moved to HSE06's gap, without excitons, local fields, phonons or spin–orbit coupling", "program": "dft", "known_error": "We have no test on magnets, and in our tests on 54 other crystals with direct gaps over 1.2 eV, it missed the refractive index measured below the gap by 3% on average."}, "notes": ["In a magnet one shift for all transitions is crude, and those within an ion's own shell, which colour many such crystals, are missing.", "The onsets share the error of HSE06's gap. In our tests on eight chalcogenides of divalent manganese, HSE06 missed the measured gap by 0.3 eV on average, and was about 1 eV too narrow in the one oxide.", "The remaining notes are on the crystal's structure and ground state.", "In our tests on oxides of divalent Mn or Ni, the gap in r²SCAN with a U was mostly too narrow, by up to 1.8 eV.", "r²SCAN+U can choose the wrong magnetic order, or give one to a crystal that really has none."], "values": {"refractive_index_at_long_wavelengths": 2.01, "electronic_permittivity": 4.06, "refractive_index_at_589_nm": 2.06, "refractive_index_at_589_nm_by_polarisation": {"across c": 2.07, "along c": 2.03}, "birefringence_at_long_wavelengths": 0.041, "birefringence_at_589_nm": 0.045, "abbe_number": 32, "onset_of_direct_absorption_at_1_per_μm_eV": 4.22, "onset_above_band_gap_eV": 0.51, "onset_of_direct_absorption_at_10_per_μm_eV": 4.84, "direct_absorption_at_589_nm_per_μm": 0, "efficiency_of_an_ideal_solar_cell_0.5_μm_thick_by_direct_absorption_percent": 0.1}, "structure": {"cell": {"a": 5.403, "c": 14.291}, "sites": [["Mn", "3a", 0, 0, 0], ["Mn", "3a", 0, 0, 0.4955], ["Zr", "3a", 0, 0, 0.2169], ["Sn", "3a", 0, 0, 0.7142], ["O", "9b", 0.0467, 0.3502, 0.7842], ["O", "9b", 0.0486, 0.6932, 0.286]], "relaxed_in": "r²SCAN+U (U = 1.7 eV on Mn)", "starting_structure": "a calculated one from the Alexandria database"}, "ground_state": {"method": "r²SCAN+U", "program": "dft", "energy_above_hull_meV_per_atom": 28, "magnetic_order": "ferrimagnetic"}, "notes_on_the_results": {"notes": ["Every transition is moved up by 0.92 eV, which makes the least direct gap 3.83 eV, as in HSE06. The band gap in HSE06 is 3.71 eV, and without a phonon or the flip of a spin nothing is absorbed between the two.", "The transition across r²SCAN+U's least direct gap, at Γ, is weak: its Kane energy 2|p|²/m is 0.92 eV, as a mean over polarisations (1.4 across c and 0.00 along c). That is summed over the 2 transitions within about 0.03 eV of the lowest. The first transition at that point whose mean Kane energy is 1 eV or more lies 1.10 eV higher.", "Direct absorption that is under 1 per μm, but can still matter in a thick piece, begins at the least direct gap of 3.83 eV.", "Some polarisation reaches 1 per μm at 4.03 eV, and at 4.44 eV all of them do, a spread of 0.41 eV. By axis, it is first reached at 4.03 eV across c and 4.44 eV along c.", "Up to 11 eV, the mean ε₂, smoothed by 0.1 eV, has peaks of 4.1 at 6.6 eV, 4.9 at 8.3 eV and 4.6 at 9.8 eV.", "The remaining notes are on the crystal's structure and ground state.", "Its opposed Mn moments are equal, as in an antiferromagnet, and it counts as ferrimagnetic only because no symmetry relates their sites."]}, "run_times": {"this_property": ["HSE06 single point with band energies (10 atoms, 4×4×4 k-mesh, bands at 2 k-points, spin-polarised): 35 s on 16 vCPUs (AMD EPYC).", "r²SCAN+U single point with independent-particle optics (10 atoms, 7×7×7 k-mesh, 89 bands, k·p interpolation between the k-points, spin-polarised): 2.0 min on 4 vCPUs (AMD EPYC).", "r²SCAN+U single point with independent-particle optics (10 atoms, 7×7×7 k-mesh, 1 k-point for the optics, 31 empty bands, spin-polarised): 89 s on 4 vCPUs (AMD EPYC).", "Together these used 23 vCPU-minutes."]}}